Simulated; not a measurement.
{"guest": "Al", "face": "Cu(110)", "about": "Al in place of Cu, from the face inwards. That bears on whether it gathers at the face of a growing film of Cu, or is buried in it.", "method": "Plane-wave PAW DFT in VASP 6.6.1, with its usual datasets at 450 eV. rev-vdW-DF2 made the structures, from the proposals of the learned potential PET-MAD. RPBE, BEEF-vdW and r²SCAN+rVV10 are single points on those, with all lengths scaled to each one's own lattice. The face is an ideal one, in a small cell with no other defect, and energies are electronic unless they say otherwise. The slab is Cu54, 10.1 Å thick with its lowest 18 atoms held, in a cell of 0.55 nm² by 23.7 Å. Its k-mesh is 3×3 for structures and 7×7 for energies, which are extrapolated from a Gaussian smearing of 0.2 eV, and have a dipole correction. The slab's runs have no spin, and each state was tested for a magnet from one start in rev-vdW-DF2. Against rev-vdW-DF2's, lengths are +2.0% in RPBE, +1.6% in BEEF-vdW, -1.0% in r²SCAN+rVV10. The guest is counted from solid Al, and the atom that it replaces from solid Cu.", "search": "One Cu atom was replaced in each of 4 of its planes. At each site, PET-MAD relaxed 32 starts up to 1.5 Å off the site, and DFT the lowest one or two that stayed within 2.4 Å of it and left the other atoms on theirs. Any structure in which whole planes of the film had slid was set aside, even if lower, since these values are for the unfaulted film. The guest may be lower between the atoms, on top of the face, or where a neighbour has filled the site, none of which is sought here, and nor is any barrier.", "known_errors": ["Our check against measurements, mostly quoted ones, had only lone atoms in pure metals, with no halogen and only two on a lattice site. It added the interstitials' zero-point energies. For the deepest H's energy against the enthalpy of solution in the bulk, in 14 cases (H), rev-vdW-DF2 was off by a mean 0.11 eV (24% of their mean size), and by 21% in the changes between them, which met our mark. The first figure is 42% in RPBE, 52% in BEEF-vdW and 23% in r²SCAN+rVV10. For the face's state against the deepest, beside the enthalpy of segregation, in 15 cases (C, S, Si and H), rev-vdW-DF2 was off by a mean 0.29 eV (23% of their mean size), and by 56% in the changes between them, which missed our mark. The first figure is 25% in RPBE, 25% in BEEF-vdW and 30% in r²SCAN+rVV10. Those on a lattice site were off by 0.70 eV (50%) and 0.75 eV (79%), against measurements that we had marked beforehand as weak.", "In random samples, the differences between a case's states and tops moved by a mean 0.01 eV (1% of their mean size) and at most 0.10 eV, in 174 cases, with two more k-points each way in rev-vdW-DF2. Lone atoms' formation energies then moved by a mean 0.01 eV (1% of their mean size) and at most 0.14 eV, in 171 cases. The Bader charges' grid wasn't tested.", "Our DFT code, a second code with its own datasets, differed on the energies between states and tops by a mean 0.02 eV (1% of their mean size) and at most 0.14 eV, in 122 cases, and in r²SCAN+rVV10 by a mean 0.02 eV (1% of their mean size) and at most 0.15 eV, in 122 cases. It didn't repeat the formation energies.", "On lattice sites, a larger slab moved those differences in rev-vdW-DF2 by a mean 0.11 eV (13% of their mean size) and at most 0.53 eV, in 18 cases, and the formation energies by a mean 0.09 eV (5% of their mean size) and at most 0.59 eV, in 20 cases.", "Between the atoms, a larger slab moved those differences in rev-vdW-DF2 by a mean 0.08 eV (4% of their mean size) and at most 0.37 eV, in 9 cases, and the formation energies by a mean 0.05 eV (4% of their mean size) and at most 0.20 eV, in 9 cases.", "With three times the starts, on the same potential, 1 of 119 states and 1 of 15 tops were new or over 0.05 eV lower."], "sites": [{"site_under_the_outermost_atoms_Å": 0.0, "the_guest_lies": "in the site", "formation_energy_eV": {"rev-vdW-DF2": -0.75, "RPBE": -0.57, "BEEF-vdW": -0.51, "r²SCAN+rVV10": -0.81, "range": "0.30 eV, 45% of their mean size", "signs": "agree"}, "energy_over_that_at_3.7_Å_eV": {"rev-vdW-DF2": -0.08, "RPBE": 0.1, "BEEF-vdW": 0.13, "r²SCAN+rVV10": -0.12, "range": "0.25 eV, 233% of their mean size", "signs": "differ"}, "in_rev-vdW-DF2": {"move_off_the_site_Å": 0.1, "height_over_the_clean_face's_outermost_atoms_Å": 0.1, "nearest_neighbours_Å": {"Cu": [2.53, 2.53, 2.54, 2.54, 2.55, 2.55, 2.59]}, "bader_charge_e": 1.08, "largest_move_of_a_film_atom_Å": 0.03, "it_and_its_neighbours_Å": "Al 0.00 0.00 0.10; Cu -1.27 -1.80 -1.14; Cu 1.27 1.80 -1.14; Cu 2.13 -0.60 -1.14; Cu -2.13 0.60 -1.14; Cu -0.85 2.40 0.03; Cu 0.85 -2.40 0.03; Cu 0.00 0.00 -2.49"}}, {"site_under_the_outermost_atoms_Å": 1.2, "the_guest_lies": "in the site", "formation_energy_eV": {"rev-vdW-DF2": -0.74, "RPBE": -0.7, "BEEF-vdW": -0.64, "r²SCAN+rVV10": -0.79, "range": "0.15 eV, 21% of their mean size", "signs": "agree"}, "energy_over_that_at_3.7_Å_eV": {"rev-vdW-DF2": -0.07, "RPBE": -0.04, "BEEF-vdW": 0.0, "r²SCAN+rVV10": -0.1, "range": "0.10 eV, of values near zero", "signs": "too near zero to tell"}, "in_rev-vdW-DF2": {"move_off_the_site_Å": 0.12, "height_over_the_clean_face's_outermost_atoms_Å": -1.04, "nearest_neighbours_Å": {"Cu": [2.5, 2.5, 2.5, 2.5, 2.56, 2.56, 2.63, 2.64, 2.64, 2.64, 2.68]}, "bader_charge_e": 1.5, "largest_move_of_a_film_atom_Å": 0.06, "it_and_its_neighbours_Å": "Al 0.00 0.00 -1.04; Cu 1.32 1.83 0.03; Cu -1.32 -1.83 0.03; Cu -2.18 0.59 0.03; Cu 2.18 -0.59 0.02; Cu -0.85 2.41 -1.11; Cu 0.85 -2.41 -1.11; Cu -1.27 -1.81 -2.48; Cu 1.27 1.81 -2.48; Cu -2.13 0.61 -2.48; Cu 2.13 -0.60 -2.48; Cu 0.00 0.00 -3.72"}}, {"site_under_the_outermost_atoms_Å": 2.5, "the_guest_lies": "in the site", "formation_energy_eV": {"rev-vdW-DF2": -0.71, "RPBE": -0.7, "BEEF-vdW": -0.66, "r²SCAN+rVV10": -0.74, "range": "0.08 eV, 11% of their mean size", "signs": "agree"}, "energy_over_that_at_3.7_Å_eV": {"rev-vdW-DF2": -0.04, "RPBE": -0.04, "BEEF-vdW": -0.02, "r²SCAN+rVV10": -0.05, "range": "0.03 eV, of values near zero", "signs": "too near zero to tell"}, "in_rev-vdW-DF2": {"move_off_the_site_Å": 0.01, "height_over_the_clean_face's_outermost_atoms_Å": -2.46, "nearest_neighbours_Å": {"Cu": [2.48, 2.56, 2.56, 2.56, 2.56, 2.56, 2.56, 2.56, 2.59, 2.59, 2.59, 2.59]}, "bader_charge_e": 1.57, "largest_move_of_a_film_atom_Å": 0.03, "it_and_its_neighbours_Å": "Al 0.00 0.00 -2.46; Cu 0.00 0.00 0.02; Cu 1.28 1.81 -3.74; Cu -1.28 -1.81 -3.74; Cu 2.13 -0.60 -3.74; Cu 0.85 -2.41 -2.47; Cu -0.85 2.41 -2.47; Cu -2.13 0.60 -3.74; Cu 0.00 0.00 -5.02; Cu -1.28 -1.81 -1.13; Cu 1.28 1.81 -1.13; Cu 2.14 -0.61 -1.13; Cu -2.14 0.61 -1.13"}}, {"site_under_the_outermost_atoms_Å": 3.7, "the_guest_lies": "in the site", "formation_energy_eV": {"rev-vdW-DF2": -0.67, "RPBE": -0.66, "BEEF-vdW": -0.64, "r²SCAN+rVV10": -0.69, "range": "0.05 eV, 8% of their mean size", "signs": "agree"}, "in_rev-vdW-DF2": {"move_off_the_site_Å": 0.02, "height_over_the_clean_face's_outermost_atoms_Å": -3.72, "nearest_neighbours_Å": {"Cu": [2.55, 2.55, 2.56, 2.56, 2.56, 2.56, 2.57, 2.57, 2.57, 2.57, 2.58, 2.61]}, "bader_charge_e": 1.55, "largest_move_of_a_film_atom_Å": 0.04, "it_and_its_neighbours_Å": "Al 0.00 0.00 -3.72; Cu 1.28 1.81 -2.45; Cu -1.28 -1.81 -2.45; Cu 2.13 -0.60 -2.45; Cu -2.14 0.60 -2.45; Cu -0.85 2.41 -3.73; Cu 0.85 -2.41 -3.73; Cu -1.28 -1.81 -5.02; Cu 1.28 1.81 -5.02; Cu 2.14 -0.60 -5.02; Cu -2.14 0.60 -5.02; Cu 0.00 0.00 -6.30; Cu 0.00 0.00 -1.12"}}], "run_times": ["rev-vdW-DF2 single points on a crystal at several volumes in VASP, 2 runs (1 atoms): 364 to 406 s each on 16 vCPUs (AMD EPYC).", "RPBE single points on a crystal at several volumes in VASP, 2 runs (1 atoms): 19 to 24 s each on 16 vCPUs (AMD EPYC).", "BEEF-vdW single points on a crystal at several volumes in VASP, 2 runs (1 atoms): 333 to 347 s each on 16 vCPUs (AMD EPYC).", "r²SCAN+rVV10 single points on a crystal at several volumes in VASP, 2 runs (1 atoms): 81 to 100 s each on 16 vCPUs (AMD EPYC).", "a search with the learned potential PET-MAD, 5 runs (54 atoms): 40 to 66 s each on 16 vCPUs (AMD EPYC).", "rev-vdW-DF2 relaxation of a slab in VASP, with the learned potential PET-MAD choosing the steps, 6 runs (54 atoms): 456 to 874 s each on 16 vCPUs (AMD EPYC, Intel Xeon).", "rev-vdW-DF2 single point on a slab in VASP, with Bader's charges by critic2, 5 runs (54 atoms): 828 to 1,525 s each on 16 vCPUs (AMD EPYC).", "RPBE, BEEF-vdW and r²SCAN+rVV10 single points on a slab in VASP, 5 runs (54 atoms): 3,079 to 11,234 s each on 16 vCPUs (AMD EPYC, Intel Xeon).", "rev-vdW-DF2 test for spin in VASP, 5 runs (54 atoms): 968 to 1,312 s each on 16 vCPUs (AMD EPYC, Intel Xeon)."]}